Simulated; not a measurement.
{"formula": "Ce3NiPt2Pb2Sn", "space_group": "Amm2", "property": "Mössbauer parameters", "of": {"nucleus": "119Sn"}, "method": {"name": "r²SCAN", "program": "dft", "known_error": "These runs use the DFT code's usual PAW data, as the ground state did."}, "notes": ["The parameters are for atoms at rest. Velocities are for the γ ray of 23.87 keV. The splitting has the sign of eQVzz, for the excited level's tabulated quadrupole moment Q of −132 mb (Stone, IAEA, INDC(NDS)-0833, 2021).", "The hyperfine field rests on the calculated magnetic order, leaves out its orbital and dipolar parts, and isn't given as a value. At Sb in Pd₂MnSb it was 15% too large (Phys. Rev. C 13, OSTI 7362589).", "The isomer shift is against CaSnO₃ or SnO₂, from the density at the nucleus by a straight line that is fitted to the measured shifts of 27 sites. How well it ranks similar crystals hasn't been tested.", "Spin–orbit coupling is left out, which can move the gradients at and beside Ce, Pt, Pb and Sn. In our tests it moved some heavy elements' by next to nothing, and Bi's in Bi₂Se₃ by over half.", "The gradients are those of the magnetic state, whose order, uneven filling of the orbitals or slight distortion can give a site a gradient or an asymmetry that the structure's symmetry forbids.", "The remaining notes are on the crystal's structure and ground state.", "r²SCAN leaves the 4f electron of trivalent Ce at the Fermi level, which can make an insulator a metal. A partly filled 4f shell has several states in r²SCAN, and a calculation can end in one that is up to 0.1 eV per atom above the lowest.", "r²SCAN can give a metal moments that are too large, or that the real one lacks, and can choose the wrong order."], "structure": {"cell": {"a": 4.064, "b": 13.418, "c": 7.704}, "sites": [["Ce", "2a", 0, 0, 0], ["Ce", "4d", 0, 0.2048, 0.3781], ["Ni", "2a", 0, 0, 0.5669], ["Pt", "4e", 0.5, 0.1629, 0.0936], ["Pb", "4e", 0.5, 0.1219, 0.7061], ["Sn", "2b", 0.5, 0, 0.3416]], "relaxed_in": "r²SCAN", "starting_structure": "a calculated one from the Open Quantum Materials Database"}, "values": {"sites": {"Sn": {"isomer_shift_mm_per_s": 1.82, "quadrupole_splitting_mm_per_s": 0.8, "Vzz_1e21_V_per_m2": -8.81, "asymmetry": 0.75, "Vzz_axis": "along a", "contact_hyperfine_field_T": null}}}, "ground_state": {"method": "r²SCAN", "program": "dft", "energy_above_hull_meV_per_atom": 0, "magnetic_order": "ferromagnetic", "kind_of_order_is_decided_in_this_method": false}, "notes_on_the_results": {"notes": ["At Sn the calculation gives a contact hyperfine field of −1.5 T, counted as positive along the crystal's net spin moment."]}, "run_times": {"this_property": ["r²SCAN single point with electric field gradients (9 atoms, 1,920 k-points, spin-polarised): 8.7 min on 16 vCPUs (Intel Xeon).", "r²SCAN single point with electric field gradients on a coarser k-mesh as a check (9 atoms, 960 k-points, spin-polarised): 3.9 min on 16 vCPUs (Intel Xeon).", "Together these used 3.4 vCPU-hours."]}}